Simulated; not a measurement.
{"formula": "NaAu(SO4)2", "space_group": "P2_1/c", "property": "effective masses", "method": {"name": "r²SCAN without spin–orbit coupling or phonons, as the bare bands' conductivity masses, averaged over each edge's carriers at 300 K", "program": "The DFT code and BoltzTraP2 26.3.1"}, "notes": ["A carrier's mass is the harmonic mean over directions.", "The distance to the next band is the least at one k-point, among the states within 0.1 eV of the edge.", "A density-of-states mass gives the effective density of states at 300 K, and can lie under the conductivity mass where a band isn't parabolic.", "Spin–orbit coupling on its heavy atoms can change the masses markedly.", "Values are capped at 50 mₑ. A heavier mass is only rough, and the interpolation's noise can make it far too light.", "Coordinates of k are in the reciprocal axes of the conventional cell.", "The remaining notes are on the crystal's structure and ground state.", "In our tests on compounds of Rh, Ir, Pd, Pt or Au with oxygen or a halogen, the gap in r²SCAN was typically 30 to 50% narrower than HSE06's, which may itself be too wide."], "caution": "Some of these results are doubtful; see the notes after them.", "values": {"electron_mass_mₑ": 21, "electron_masses_by_direction_mₑ": {"along a": 7.9, "along b": "over 50", "normal to the ab plane": "over 50"}, "electron_density_of_states_mass_mₑ": 25, "effective_density_of_conduction_states_at_300_K_per_cm3": 3.1e+21, "conduction_bottom_at": "near k = (0.3, 0.04, −0.52)", "distance_to_the_next_conduction_band_eV": 0.0, "hole_mass_mₑ": 6.4, "hole_masses_by_direction_mₑ": {"along [10−1]": 4.1, "along b": 6.6, "at 20° from the normal to the bc plane": 14}, "hole_density_of_states_mass_mₑ": 5.7, "effective_density_of_valence_states_at_300_K_per_cm3": 3.4e+20, "valence_top_at": "zone-boundary point k = (0.5, 0, 0)", "distance_to_the_next_valence_band_eV": 0.0}, "structure": {"cell": {"a": 4.715, "b": 8.373, "c": 9.165, "beta": 114.73}, "sites": [["Na", "2a", 0, 0, 0], ["Au", "2c", 0, 0, 0.5], ["S", "4e", 0.3968, 0.2093, 0.3868], ["O", "4e", 0.2337, 0.1097, 0.2497], ["O", "4e", 0.2467, 0.7047, 0.0602], ["O", "4e", 0.3185, 0.1233, 0.8709], ["O", "4e", 0.365, 0.1404, 0.5352]], "relaxed_in": "r²SCAN", "starting_structure": "a measured one from the Crystallography Open Database"}, "ground_state": {"method": "r²SCAN", "program": "dft", "energy_above_hull_meV_per_atom": 0, "magnetic_order": "none"}, "notes_on_the_results": {"notes": ["Electrons, whose edge lies at a point near k = (0.3, 0.04, −0.52): 7.92 mₑ along a, 120 along b and 160 normal to the ab plane, with a harmonic mean of 21.3. Their density-of-states mass, with all bands and valleys, is 24.8 mₑ. At the edge's own wavevector, the next band lies 0.04 eV higher. Among the states within 0.1 eV of the edge, that vertical distance falls to zero."], "on_the_method": {"known_error": "We have no test on bands as narrow as its electrons' and holes', whose masses depend strongly on the functional, and whose real carriers often hop as small polarons."}}, "run_times": {"this_property": ["r²SCAN single point with band energies, 5 runs (24 atoms, 45 k-points): from 11 s (bands at 55 k-points) to 25 s (bands at 320 k-points) on 16 vCPUs (AMD EPYC), summing to 98 s.", "r²SCAN single point with band energies (24 atoms, 45 k-points, bands at 1 k-point): 14 s on 4 vCPUs (AMD EPYC).", "BoltzTraP2, band interpolation and Boltzmann transport (24 atoms, 8 bands, 504 irreducible k-points): 8 s on 4 vCPUs (AMD EPYC).", "Together these used 28 vCPU-minutes."]}}